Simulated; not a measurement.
{"material": "P4₁2₁2 SiO₂(101) on P-6m2 WC(11-20)", "what": "A dielectric film's permittivity, and the inverse capacitance of its ideal interface, calculated in r²SCAN+rVV10", "check_against_measurements": "The interface capacitance from this method failed its check against measurements, so it is only an ideal, abrupt interface's and shouldn't be taken for a real device's. On six measured capacitors it did worse than guessing, being about 60 m²/F too low for two of amorphous Al₂O₃, for which sapphire stood in, and from 7 too low to 9 too high for the others. The permittivities were far better than guessing, but also missed the bars that were set beforehand: the static one through a few crystals with soft modes, and the electronic one narrowly.", "cell": {"method": "Both lattices are from r²SCAN+rVV10 in VASP, and the electrode is strained to fit the film. This is the pair's smallest fit, whose faces needn't be those that would grow. The learned potential PET-MAD, with D3's dispersion, relaxed 32 placings and chose the endings and how the two lie. r²SCAN+rVV10 in our DFT code then relaxed the stack to 0.01 eV/Å, within any symmetry that it nearly had, and with the electrode's last 3 Å held where that potential left it. The DFT runs have no spin. It wasn't searched for unstable modes, and nothing tests whether the two would react.", "film": {"bulk_lattice_lengths_A": [4.954, 4.954, 6.855], "atoms": 72, "thickness_between_outer_atoms_A": 23.3, "plane_at_the_interface_before_relaxing": "1 O"}, "electrode": {"bulk_lattice_lengths_A": [2.905, 2.905, 2.833], "atoms": 42, "thickness_between_outer_atoms_A": 8.7, "plane_at_the_interface_before_relaxing": "3 W and 3 C", "strain_in_the_plane": "−0.5% and −1.6%"}, "shortest_distance_across": "2.08 Å, from the electrode's W to the film's O"}, "definitions": "The permittivity is along the film's normal. For a film of thickness t, 1/C per area is t/(ε ε₀) plus this one interface's inverse capacitance, and a capacitor's other interface adds its own. t counts from where the film would begin if all its atoms had the density of its middle, and each Å by which that plane is moved into the film adds 11.29/ε m²/F. A negative value only means that the film acts thinner than t. The added oxide thickness is the same quantity in Å of SiO₂. The electrode's imperfect screening is included. A small part of that, the Fermi level's rise within its bands, was worked out from its levels outside the program. Here t counts from 1.27 Å above the electrode's highest atom. Our DFT code's own output counts t from the input's dielectric_boundary, midway between the two sides, and lacks that small part, so it prints another value.", "with_relaxed_ions": {"method": "r²SCAN+rVV10, on 5×3 k-points with 0.15 eV of Gaussian smearing. A charged sheet over the film draws in 3×10¹² electrons per cm², and the values come from a straight line through the potential's change in the film. The ions relax in its field, at 0 K, with the film free along its normal and in shear but clamped in its plane. Constant forces cancel those that the first relaxation left.", "program": "Our DFT code (PAW, 500 eV)", "known_error": "The permittivity was a median of 4% from measurements at room temperature, on 39 crystals, but four of the five measured above 30 came out 18 to 110% too high. The inverse capacitance failed its check, and in trials on about 40 stacks a thicker film, a tighter relaxation or an electrode's finer k-mesh moved it by up to 0.8 m²/F, but for one that then fell into another structure.", "warnings": ["Some of these results are doubtful; see the notes after them."], "errors_from_the_lines_bend_and_any_leak_alone": {"permittivity": 0.07, "inverse_capacitance_m2_per_F": 0.6}, "static_permittivity": 4.05, "inverse_interface_capacitance_m2_per_F": -1.0, "added_oxide_thickness_A": -0.3, "notes_on_the_results": {"warnings": ["The gate stack's results may be inaccurate because the permittivity varies by 1.7% near the middle of the film. Use a thicker film of one material."]}}, "with_frozen_ions": {"method": "r²SCAN+rVV10, on 5×3 k-points with 0.15 eV of Gaussian smearing. A charged sheet over the film draws in 3×10¹² electrons per cm², and the values come from a straight line through the potential's change in the film. The ions are frozen.", "program": "Our DFT code (PAW, 500 eV)", "known_error": "The permittivity was 5% too high on average, against 36 measured crystals. This inverse capacitance wasn't compared with measurements. A k-mesh twice as fine moved it by up to 0.3 m²/F on ten electrodes. VASP repeated it within 0.5 on five of the six stacks that had a value in both codes.", "errors_from_the_lines_bend_and_any_leak_alone": {"permittivity": 0.02, "inverse_capacitance_m2_per_F": 0.6}, "electronic_permittivity": 2.25, "inverse_interface_capacitance_m2_per_F": 0.1, "added_oxide_thickness_A": 0.0}, "bulk_crystal": {"method": "The dielectric response of the film's bulk crystal in r²SCAN+rVV10, along the film's normal, at 0 K and in a fixed cell", "program": "our DFT code", "known_error": "Against measurements, the electronic value was 5% too high on average (41 crystals). The static one was a median of 5% off (43), but up to 60% too high where a mode is soft, and over three times too high in rutile.", "pressure_at_this_lattice_GPa": -0.6, "static_permittivity": 4.01, "electronic_permittivity": 2.25}, "structure": {"about": "As relaxed above. The first 72 atoms are the film's.", "cell_in_the_plane_A": [[4.954, 0.0], [0.0, 8.458]], "symbols": "O Si O O Si O O Si O O Si O O Si O O Si O O Si O O Si O O Si O O Si O O Si O O Si O O Si O O Si O O Si O O Si O O Si O O Si O O Si O O Si O O Si O O Si O O Si O O Si O W C W C W C W C W C W C W C W C W C W C W C W C W C W C W C W C W C W C W C W C W C", "positions_A": "4.47 2.26 39.24; 4.51 3.40 38.21; 4.14 5.00 38.62; 1.04 3.64 37.50; 1.48 8.19 38.25; 5.03 7.54 38.11; 2.58 7.18 38.76; 3.82 6.41 37.99; 3.53 3.11 36.89; 1.92 1.08 37.64; 2.03 2.56 36.87; 3.43 6.38 36.43; 1.57 2.15 35.38; 3.42 6.27 34.82; 2.86 7.67 34.25; -0.05 5.99 34.25; 0.88 2.08 33.95; 4.45 1.26 34.01; 1.96 1.34 32.98; 3.27 0.44 33.28; 2.41 5.10 34.36; 0.53 3.55 33.38; 1.04 5.07 33.49; 3.81 8.31 31.88; 1.31 5.62 32.00; 4.35 0.43 30.47; 4.36 2.04 30.48; 0.91 -0.07 30.27; 1.40 5.00 30.50; 4.87 4.57 30.02; 2.40 3.74 30.43; 3.82 3.38 29.76; 3.38 8.35 29.29; 1.99 6.12 29.50; 1.90 7.70 29.20; 3.63 3.16 28.17; 1.29 7.96 27.74; 3.93 2.93 26.61; 3.68 4.29 25.78; 0.51 2.46 26.40; 0.86 7.34 26.32; 4.29 6.81 26.38; 1.80 6.09 25.93; 3.33 5.83 25.51; 2.98 1.76 26.02; 1.04 0.09 25.26; 1.49 1.64 25.41; 3.53 6.20 23.96; 1.47 2.27 23.92; 3.39 5.91 22.38; 3.90 7.21 21.57; -0.61 4.67 21.98; 1.12 1.77 22.42; 4.57 1.21 22.41; 2.09 0.58 21.91; 3.61 0.34 21.45; 1.86 5.55 22.03; 1.33 3.01 21.42; 0.84 4.54 21.29; 3.89 0.81 19.92; 0.74 4.93 19.73; 3.84 0.23 18.42; 3.33 1.36 17.37; 0.36 8.22 17.96; 0.57 4.42 18.21; 4.02 3.91 17.95; 1.55 3.18 17.88; 2.97 2.97 17.10; 2.81 7.42 18.40; 0.99 5.72 17.33; 1.51 7.24 17.44; 2.05 7.66 15.95; 2.97 0.72 6.00; 4.43 2.12 6.04; 0.41 0.72 7.33; 2.06 2.12 7.35; 2.88 0.72 8.83; 4.55 2.13 8.83; 0.41 0.72 10.28; 2.07 2.12 10.28; 2.88 0.72 11.74; 4.54 2.13 11.73; 0.38 0.72 13.21; 2.07 2.10 13.22; 2.89 0.71 14.69; 4.43 2.13 14.50; 2.97 3.54 6.00; 4.43 4.94 6.04; 0.41 3.54 7.33; 2.06 4.94 7.35; 2.88 3.54 8.83; 4.55 4.94 8.83; 0.42 3.54 10.28; 2.07 4.95 10.28; 2.89 3.53 11.72; 4.55 4.94 11.73; 0.42 3.53 13.22; 2.06 4.96 13.19; 2.99 3.54 14.60; 4.43 4.95 14.51; 2.97 6.35 6.00; 4.43 7.76 6.04; 0.41 6.36 7.33; 2.06 7.76 7.35; 2.88 6.36 8.83; 4.55 7.76 8.83; 0.41 6.35 10.28; 2.07 7.77 10.28; 2.88 6.36 11.74; 4.53 7.77 11.74; 0.39 6.36 13.20; 2.05 7.78 13.20; 2.92 6.33 14.60; 4.40 7.76 14.50"}, "run_times": ["structure search with the learned potential PET-MAD and D3 (114 atoms): 481 s on 16 vCPUs (AMD EPYC).", "r²SCAN+rVV10 relaxation of the stack in our DFT code (114 atoms): 981 s on 16 vCPUs (AMD EPYC).", "r²SCAN+rVV10 gating of the stack with frozen ions in our DFT code (114 atoms): 338 s on 16 vCPUs (AMD EPYC).", "r²SCAN+rVV10 gating of the stack with relaxed ions in our DFT code (114 atoms): 671 s on 32 vCPUs (AMD EPYC).", "r²SCAN+rVV10 dielectric response of the bulk crystal in our DFT code (12 atoms): 39 s on 16 vCPUs (AMD EPYC)."]}